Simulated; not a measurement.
{"formula": "Ca(AsF6)2", "space_group": "I-42d", "property": "electric field gradients and quadrupole couplings", "method": {"name": "r²SCAN", "program": "dft", "known_error": "In our tests on 74 crystals, 83 quadrupole couplings of various elements lay typically 10% from the measured ones, and within 25% four times in five, though small ones can be far off."}, "notes": ["The gradients are for atoms at rest. Vzz is the tensor's principal value of largest size. A coupling is the size of eQVzz/h, for the isotope's tabulated quadrupole moment Q (Stone, IAEA, INDC(NDS)-0833, 2021). A site's number counts its element's sites in the structure's order.", "The remaining notes are on the crystal's structure and ground state.", "The gap of a halide in r²SCAN is typically 25 to 35% too narrow, by our tests."], "caution": "The crystal's structure or ground state is in some doubt; see the notes after the results.", "values": {"sites": {"Ca": {"Vzz_1e21_V_per_m2": -0.16, "asymmetry": 0.0, "isotope": "43Ca", "quadrupole_coupling_size_MHz": 0.158, "highest_NQR_line_MHz": 0.034}, "As": {"Vzz_1e21_V_per_m2": 7.07, "asymmetry": 0.1, "Vzz_axis": "at right angles to c (towards a neighbouring F)", "isotope": "75As", "quadrupole_coupling_size_MHz": 53.2, "highest_NQR_line_MHz": 26.6}, "F1": {"Vzz_1e21_V_per_m2": 18.6, "asymmetry": 0.1}, "F2": {"Vzz_1e21_V_per_m2": 21.7, "asymmetry": 0.03}, "F3": {"Vzz_1e21_V_per_m2": 18.8, "asymmetry": 0.06}}}, "structure": {"cell": {"a": 7.779, "c": 15.618}, "sites": [["Ca", "4a", 0, 0, 0], ["As", "8c", 0, 0, 0.2197], ["F", "16e", 0.0413, 0.1459, 0.8643], ["F", "16e", 0.0454, 0.1538, 0.7069], ["F", "16e", 0.063, 0.2186, 0.2165]], "relaxed_in": "r²SCAN", "starting_structure": "a guess, made by putting other elements into another crystal's structure, and relaxing or resizing it with learned potentials"}, "ground_state": {"method": "r²SCAN", "program": "dft", "energy_above_hull_meV_per_atom": 0, "magnetic_order": "none"}, "notes_on_the_results": {"notes": ["Among the atoms of As, Vzz lies along 4 different directions.", "By Löwdin's projections, As's p orbital along the axis of Vzz holds 0.56 electrons, and the two across it 0.56 each on average. These counts move charge from anions to cations, so they compare only between sites with like neighbours, and to about 0.03 electron. In our tests an imbalance of under 0.2 electron followed the gradient poorly.", "The remaining notes are on the crystal's structure and ground state.", "Learned potentials relaxed some other structures of this formula and put them higher, and DFT didn't calculate them, so one may still be lower."]}, "run_times": {"this_property": ["r²SCAN single point with electric field gradients (30 atoms, 75 k-points): 34 s on 4 vCPUs (AMD EPYC).", "r²SCAN single point (30 atoms, 75 k-points): 76 s on 4 vCPUs (Intel Xeon).", "Together these used 7.3 vCPU-minutes."]}}